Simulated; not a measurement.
{"formula": "BaMoO4", "space_group": "I4_1/a", "property": "an insulator's gap by self-consistent GW, with excitons in the screening", "method": {"name": "QSGW with the vertex, starting from the crystal as relaxed in r²SCAN", "program": "VASP 6.6.1; our DFT code", "as_run": ["QSGW with the vertex, by VASP on top of our DFT code's G₀W₀, on the structure that r²SCAN relaxed in our DFT code, without spin–orbit coupling or phonons. Starting from HSE06, the levels and orbitals are iterated in both G and the screening, first plainly and then with the attraction between electrons and holes in the screening."], "by_quantity": ["band gap, least direct gap: QSGW with the vertex"], "in_general": "Quasiparticle self-consistent GW, with a vertex that adds the attraction between electrons and holes to its screening, and so removes most of plain QSGW's excess. A like method missed measured gaps by 0.3 eV on average over 101 crystals (Großmann and colleagues, 2025). Spin–orbit coupling and phonons, which both narrow gaps, are left out. Our DFT code calculates the first step and VASP the further cycles. Our own scripts extrapolate the first step in plane waves and k-points, add the cycles' change, corrected for their coarse mesh, and interpolate onto denser bands.", "caveats": ["The vertex's step is from 8 k-points, with 40 filled bands and 31 empty ones. The numerical error is about ±0.39 eV, its largest part from the vertex's bands and cycles."]}, "notes": ["QSGW with the vertex, by VASP on top of our DFT code's G₀W₀, on the structure that r²SCAN relaxed in our DFT code, without spin–orbit coupling or phonons. Starting from HSE06, the levels and orbitals are iterated in both G and the screening, first plainly and then with the attraction between electrons and holes in the screening.", "The attraction between electrons and holes makes the electrons screen more strongly, and that is what narrows the gap."], "caution": "Some of these results are doubtful; see the notes after them.", "structure": {"origin_choice": 2, "cell": {"a": 5.615, "c": 12.761}, "sites": [["Ba", "4a", 0, 0.25, 0.125], ["Mo", "4b", 0, 0.25, 0.625], ["O", "16f", 0.1209, 0.0177, 0.7025]], "relaxed_in": "r²SCAN", "starting_structure": "a measured one from the Crystallography Open Database"}, "values": {"band_gap_by_QSGW_with_the_vertex_in_eV": 7.31, "least_direct_gap_by_QSGW_with_the_vertex_in_eV": 7.31}, "notes_on_the_results": {"notes": ["Band gap by QSGW with the vertex: 7.31 eV, direct, at Γ. Other k-points, in another valley or along a flat band, lie so near an edge in energy that whether the gap is direct is too close to tell.", "Between the two edge states HSE06 gives a gap of 5.59 eV, one step of GW from it gives 6.96, QSGW gives 7.74 and QSGW with the vertex gives 7.31."], "on_the_method": {"uncertainty_of_the_calculation": {"band gap": "0.39 eV"}}}, "run_times": {"this_calculation": ["Our DFT code, G₀W₀@HSE06 quasiparticle energies with their ground state (12 atoms, 16 k-points, 505 bands, 100 eV screening cutoff): 8.9 min on 4 vCPUs (Intel Xeon).", "Our DFT code, G₀W₀@HSE06 quasiparticle energies with their ground state (12 atoms, 32 k-points, 505 bands, 100 eV screening cutoff): 5.3 min on 16 vCPUs (Intel Xeon).", "Our DFT code, G₀W₀@r²SCAN quasiparticle energies with their ground state, 3 runs (12 atoms, 4 k-points): from 55 s (505 bands, 100 eV screening cutoff) to 8.8 min (1,016 bands, 165 eV screening cutoff) on 4 vCPUs (Intel Xeon), summing to 12 min.", "Our DFT code, G₀W₀@r²SCAN quasiparticle energies with their ground state (12 atoms, 4 k-points, 1,963 bands, 260 eV screening cutoff): 4.9 min on 16 vCPUs (Intel Xeon)."]}}